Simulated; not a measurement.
{"formula": "AlAs", "space_group": "P6_3mc", "property": "point defect", "of": {"defect": "C on As's site"}, "method": {"name": "HSE06 supercell at one k-point, with the atoms held where r²SCAN left them after a search in PBEsol, and corrected for its size", "program": "VASP 6.6.1, with our DFT code for the band gap and the permittivities, and pydefect 0.10.1 for the correction"}, "notes": ["Charges from +1 to −1 were calculated, in a supercell of 48 atoms whose images lie 10.4 Å apart. There, at one mean-value k-point, away from Γ, VASP relaxed ten defect structures with PBEsol, and then, with r²SCAN, the best at each charge that the defect held. A relaxation stops, often at its first step in the second functional, once it is predicted to gain under 4 meV more in the first or 8 meV in the second, and that gain is counted. One that runs out of steps may have up to 50 meV left. The size correction (after Kumagai and Oba) uses a static permittivity of 10.0 to 10.7 by axis.", "Only the nearest neighbours are listed, so longer bonds may be left out.", "A shallow level's depth isn't the hybrid's own, since the model takes its mass and permittivity from the study in r²SCAN.", "The remaining notes are on the crystal's structure and ground state.", "The gap in r²SCAN is typically 20 to 30% too narrow, by our tests."], "caution": "Some of these results are doubtful; see the notes after them.", "values": {"host_band_gap_eV": 2.39, "stable_charges": [0, -1], "transition_levels": [{"charges": "0/-1", "above_valence_band_eV": 0.09, "below_conduction_band_eV": 2.3, "kind": "shallow acceptor"}]}, "structure": {"cell": {"a": 4.007, "c": 6.586}, "sites": [["Al", "2b", "1/3", "2/3", 0], ["As", "2b", "1/3", "2/3", 0.3744]], "relaxed_in": "r²SCAN", "starting_structure": "a calculated one from the Alexandria database"}, "ground_state": {"method": "r²SCAN", "program": "our DFT code", "energy_above_hull_meV_per_atom": 6, "magnetic_order": "none"}, "notes_on_the_results": {"notes": ["VASP then ran HSE06 on two of the defect's structures and on the perfect cell, with the atoms held. Those are the states that were stable in r²SCAN or might become so, and the hybrid hasn't tested any other charge. The valence-band top is the perfect cell's highest level, moved by r²SCAN's step from its k-point to the true top, and the gap of 2.4 eV is HSE06's by our DFT code.", "As the Fermi level rises through the gap, the defect's charge goes from 0 to −1. (0/−1) is shallow: no deeper state of its hole was found, and a hydrogen-like model with a calculated band mass of 0.72 free-electron masses binds it by roughly 0.094 eV. No positive state was found to be stable in the gap.", "Counting from the valence-band top, the study from r²SCAN's energies, in the same gap, has (0/−1) shallow, about 0.094 eV from the valence-band top by a hydrogen-like model.", "At a charge of −1, it has 4 Al at 2.02 Å, where As had 4 Al at 2.46 Å.", "In HSE06 some of the charge is in a band at a charge of 0, so that state is left out.", "These further numbers aren't settled. A state at a charge of 0 isn't counted, since some of the charge is in a band. If it is counted, then by HSE06's own states, at 0 and −1, (0/−1) lies 0.12 eV above the valence-band top. The energy of so spread a hole depends on the cell. At its one k-point, the perfect crystal's highest filled level lies 0.26 eV below the valence-band top, and the hole gains up to 0.12 eV by exchange with itself.", "The remaining notes are on the crystal's structure and ground state.", "The crystal lies 6 meV per atom above another structure of this formula, a measured one (COD 1540257) in space group F-43m."], "on_the_method": {"known_error": "Only two deep acceptors' levels were checked, which were 0.06 and 0.13 eV deeper than measured."}}, "run_times": {"this_property": ["Our DFT code, r²SCAN single point (4 atoms, 144 k-points): 5 s on 4 vCPUs (Intel Xeon).", "Our DFT code, HSE06 single point with band energies (4 atoms, 144 k-points, bands at 1 k-point): 11 s on 16 vCPUs (Intel Xeon).", "Our DFT code, r²SCAN single point with band energies (4 atoms, 245 k-points, bands at 4 k-points): 6 s on 4 vCPUs (Intel Xeon).", "Our DFT code, r²SCAN DFPT Γ-point phonons, permittivity and Born charges with their ground state (4 atoms, 196 k-points, 600-point k-mesh for the density and further k-points of its own for the field's response): 38 s on 4 vCPUs (AMD EPYC).", "pydefect, finite-size charge corrections, 10 runs: 2 to 4 s each on 4 vCPUs, summing to 32 s.", "Its runs, timed or not, include those on the perfect crystal, and the semilocal search for the defect's structures."]}}